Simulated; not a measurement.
{"formula": "Pt2B", "space_group": "P6_3/mmc", "property": "thermal expansion", "method": {"name": "harmonic phonons by finite displacements in r²SCAN", "program": "Our DFT code for the forces and phonopy 4.13 for the interpolation, with our own scripts for the force constants and sums", "known_error": "In our tests of r²SCAN, 11 of 136 crystals with a measured structure had an imaginary mode, and in 7 crystals whose lowest mode was at 20i to 73i cm⁻¹, VASP's lay within 9 cm⁻¹ of it."}, "notes": ["The electrons are smeared by 0.15 eV, which weakens any anomaly that comes from the Fermi surface.", "In a metal an imaginary mode can depend on the functional: in our test on a compound without moments, one of about 70i cm⁻¹ in r²SCAN was a real 75 in PBEsol.", "The k-points can move a metal's low modes far: in our tests a denser mesh raised one by half in one metal, and made a large imaginary one real in another.", "The values leave out spin–orbit coupling.", "The remaining notes are on the crystal's structure and ground state.", "A real form can lie above another if it is made at high pressure or temperature. DFT can also misrank two forms, as r²SCAN puts rutile above anatase, and hcp Co above bcc."], "caution": "The crystal's structure or ground state is in some doubt; see the notes after the results.", "values": {"mean_linear_expansion_at_300_K_1e-6_per_K": null}, "structure": {"cell": {"a": 2.928, "c": 10.333}, "sites": [["Pt", "4f", "1/3", "2/3", 0.6162], ["B", "2c", "1/3", "2/3", 0.25]], "relaxed_in": "r²SCAN", "starting_structure": "a calculated one from the Materials Project"}, "ground_state": {"method": "r²SCAN", "program": "our DFT code", "energy_above_hull_meV_per_atom": 91, "magnetic_order": "none"}, "notes_on_the_results": {"notes": ["No expansion was calculated, since the quasi-harmonic approximation needs every phonon to be real.", "There are imaginary modes at 2 of the 8 wavevectors that were calculated. The lowest calculated mode is 11i cm⁻¹ at Γ. It has 98% of its kinetic energy on Pt, and moves the atoms mostly perpendicular to c. So the crystal, as calculated, would probably distort at 0 K, unless zero-point motion prevents it. Heat can make such a structure stable, which harmonic phonons can't show. The interpolation between the waves goes down to 27i cm⁻¹, which may be its own error.", "The remaining notes are on the crystal's structure and ground state.", "The crystal lies 91 meV per atom above another structure of this formula, one built by analogy with a form of Pd₂B, in space group Pnnm."]}, "run_times": {"this_property": ["Our DFT code, r²SCAN single point, 2 runs (6 atoms): 12 s (1,800 k-points) and 22 s (4,608 k-points) on 4 vCPUs.", "Our DFT code, r²SCAN single point, 28 runs: from 20 s (6 atoms, 1,800 k-points) to 3.5 min (36 atoms, 300 k-points) on 16 vCPUs, summing to 34 min.", "phonopy, phonon spectrum and thermal properties from given force constants (6 atoms): 2 s on 4 vCPUs (AMD EPYC).", "phonopy, phonon density of states from given force constants (6 atoms): 1 s on 4 vCPUs (Intel Xeon).", "Together these used 9.1 vCPU-hours."]}}